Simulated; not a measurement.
{"formula": "Ag8InGa4", "space_group": "C2/m", "property": "relaxed structure and formation energy", "method": {"name": "r²SCAN", "program": "dft", "known_error": "On alloys and other crystals with few anions or none in our tests, it missed measured formation enthalpies by 0.05 eV per atom and volumes by 1.5% on average. Its competing phases and elements may have used any of our builds. Put on one zero, their energies agreed within 0.13 meV per atom in nine of ten, but about one magnetic run in fifty ended in another state."}, "notes": ["A learned potential took the relaxation's first steps, and DFT finished it. No distortion of lower symmetry was looked for, except any that an order of spins or orbitals brings, so the crystal may be unstable against one.", "The hull is built from a list of measured and predicted phases of these elements, in the same method. Most of those were relaxed by a learned potential and then loosely by DFT, which in a few left the potential's cell as it was.", "In our tests the cohesive energies of 22 transition metals missed by 0.4 eV per atom on average, and a compound carries its elements' errors in proportion.", "The states at the Fermi level are averaged over about 0.1 eV.", "A label such as Ag1 counts that element's sites, in the structure's order.", "The formation energy is relative to fcc Ag, tetragonal In and α-Ga.", "Our list of phases has no other structure of this formula, so none was compared."], "values": {"formation_energy_eV_per_atom": 0.034, "energy_above_hull_meV_per_atom": 58, "cohesive_energy_eV_per_atom": 2.79, "band_gap_eV": 0.0, "states_at_fermi_level_per_eV_per_atom": 0.32, "unenhanced_sommerfeld_coefficient_mJ_per_K2_per_mol_of_atoms": 0.75, "density_g_per_cm3": 9.2, "volume_Å3_per_atom": 17.45, "magnetic_order": "none", "dimensions_of_bonding": 3, "is_polar": false, "nearest_neighbours_Å": {"Ag–Ga": 2.83, "Ag–In": 2.92}, "neighbours": {"Ag1": "4 Ga (1 at 2.86, 2 at 2.88 and 1 at 2.89 Å), 7 Ag (4 at 2.91, 2 at 2.92 and 1 at 2.97 Å) and 1 In at 2.96 Å [cuboctahedron]", "Ag2": "5 Ga (2 at 2.83, 1 at 2.86 and 2 at 2.87 Å) and 7 Ag at 2.88 to 2.97 Å [cuboctahedron]", "Ag3": "4 Ga (2 at 2.87, 1 at 3.05 and 1 at 3.15 Å), 5 Ag (2 at 2.91, 1 at 2.93 and 2 at 2.97 Å) and 3 In (1 at 2.92 and 2 at 2.96 Å) [cuboctahedron]", "Ag4": "6 Ga at 2.83 to 2.91 Å and 6 Ag at 2.86 to 2.93 Å [cuboctahedron]", "In": "8 Ag (2 at 2.92 and 6 at 2.96 Å) and 4 Ga at 3.01 Å [cuboctahedron]", "Ga1": "9 Ag at 2.83 to 2.91 Å and 3 Ga (1 at 2.85 and 2 at 2.97 Å) [cuboctahedron]", "Ga2": "10 Ag at 2.83 to 3.15 Å and 2 In at 3.01 Å [cuboctahedron]"}, "lowest_mixture_of_other_formulas": [{"formula": "Ag3Ga", "space_group": "R3", "share_of_atoms": 0.513, "formation_energy_eV_per_atom": -0.014, "structure_is_by_analogy": true}, {"formula": "Ag3In", "space_group": "Pmmn", "share_of_atoms": 0.308, "formation_energy_eV_per_atom": -0.054, "structure_is_by_analogy": true}, {"formula": "Ga", "share_of_atoms": 0.179}], "energy_above_that_mixture_meV_per_atom": 58}, "structure": {"cell": {"a": 9.293, "b": 4.064, "c": 12.051, "beta": 94.51}, "sites": [["Ag", "4i", 0.0734, 0, 0.765], ["Ag", "4i", 0.2363, 0, 0.3167], ["Ag", "4i", 0.3032, 0, 0.0834], ["Ag", "4i", 0.4555, 0, 0.6109], ["In", "2a", 0, 0, 0], ["Ga", "4i", 0.1489, 0, 0.5391], ["Ga", "4i", 0.3788, 0, 0.8333]], "relaxed_in": "r²SCAN", "before_relaxation": {"source": "a calculated one from the Alexandria database", "space_group": "C2/m", "cell": {"a": 9.521, "b": 4.009, "c": 12.391, "beta": 93.45}, "sites": [["Ag", "4i", 0.0684, 0, 0.7667], ["Ag", "4i", 0.2376, 0, 0.3162], ["Ag", "4i", 0.3013, 0, 0.0834], ["Ag", "4i", 0.4576, 0, 0.6096], ["In", "2a", 0, 0, 0], ["Ga", "4i", 0.151, 0, 0.5394], ["Ga", "4i", 0.3743, 0, 0.8298]]}}, "notes_on_the_results": {"notes": ["No lower state came from starting with parallel spins."]}, "run_times": {"relaxation_and_ground_state": ["The learned potential PET-MAD, first guess at the structure, which DFT may not use (13 atoms): 19 s on 4 vCPUs (AMD EPYC).", "r²SCAN single point, 2 runs (13 atoms): 25 s (160 k-points, light settings) and 26 s (48 k-points, spin-polarised) on 4 vCPUs (Intel Xeon).", "r²SCAN single point, 3 runs (13 atoms): from 10 s (384 k-points) to 13 s (160 k-points, spin-polarised, light settings) on 16 vCPUs, summing to 34 s.", "r²SCAN relaxation, 2 runs (13 atoms): 41 s (200 k-points, 7 steps) and 47 s (384 k-points, 6 steps) on 16 vCPUs (Intel Xeon).", "r²SCAN single point with band energies (13 atoms, 225 k-points, bands at 283 k-points): 23 s on 16 vCPUs (AMD EPYC).", "Together these used 43 vCPU-minutes."]}}